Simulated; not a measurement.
{"property": "capture of carriers at a defect's level", "host": "crystalline InGaZnO₄, with Ga and Zn ordered in rows", "formula": "InGaZnO4", "space_group": "P2/m", "defect": "Hf on a site of In next to a vacancy of In", "symbol": "Hf_In–v_In", "level": "(0/-1)", "lies_on": "site 1 of In's 2 kinds (6 O at a mean 2.19 Å in the crystal) and site 2 of In's 2 kinds (6 O at a mean 2.19 Å in the crystal)", "method": "Every value is calculated by DFT, and not measured, in our plane-wave PAW DFT code. Each is under its method's name: the screened hybrid HSE06; DD-r²SCAN, which is r²SCAN with a share of 1/ε∞ = 0.247 of unscreened exact exchange; the middle-range hybrid HISS; or plain r²SCAN, whose gap is too narrow. The cell has 168 sites, on r²SCAN's lattice, with one mean-value k-point and smooth cutoffs centred on 510 eV (HSE06 and HISS) and 540 eV (DD-r²SCAN and r²SCAN). Each charge's start came from a search of many sites, shapes and spins in r²SCAN and HSE06, on an earlier build. HSE06 relaxed those starts. To find two states that a downhill path joins, one charge's structure is then given the other charge and relaxed. Each method relaxed both states at those spins, and followed each along the line through the minima, with closed shells kept unpolarised. Lower electronic states were searched for at both minima's structures, and not at the other points. The points take a looser SCF tolerance than the default, which moved a test's energy by under 0.2 meV. Where the carrier leaves its orbital on the defect, the difference of the two curves is extended as a straight line. Levels have Kumagai and Oba's correction (Phys. Rev. B 89, 195205), and count from that method's own band edges. The ions beyond the cell are added, as a second vibration that a point charge displaces, to the relaxation energies, Huang–Rhys factors, light, barriers and cross-sections. Cross-sections follow Alkauskas, Yan and Van de Walle (Phys. Rev. B 90, 075202), on each method's anharmonic curves. All take HSE06's electron–phonon coupling with the bands within 26 meV of the edge, uncorrected for the cell's charge, and a point charge's Sommerfeld factor at HSE06's harmonic mean mass. That analysis is by our own code. There is no spin–orbit coupling, dispersion term, vibrational entropy or narrowing of the gap by vibrations.", "lab_check": {"result": "This kind missed most of the marks that were set before it was compared with measurements. Only its levels passed. The figures are HSE06's, mostly for Si, Ge and GaN, and no gate oxide or silicon nitride was checked.", "levels": "Passed in HSE06 and DD-r²SCAN, and missed in the other two. 55 of 57 were found, and missed by 0.13 eV on average (10% of the gap), and by up to 0.67. DD-r²SCAN's missed by 0.13, HISS's by 0.18 and r²SCAN's by 0.28. Differences within a host missed by 0.14 eV, which is 90% of their mean size, though those over 0.2 eV had the right sign in 93% of pairs. The only three in oxides (Ga₂O₃ and ZnO) were all about 0.4 eV too shallow (34 to 71% of their depth). HSE06's gaps of GaN and AlN are 8% too narrow, and the other hybrids' 5 to 16% too wide. Oxides' gaps may be further off.", "relaxation_energies": "Missed. 20 were too large by 0.17 eV on average (53% of the measured mean), as an offset and not a factor, and the other hybrids' were larger still. In GaN about 0.07 eV of that comes from how the measured ones are defined. Changes within a host were good to 28%, and those over 0.1 eV had the right sign in 96% of pairs. Ten phonon energies were 37% too low, largely as they leave out the ions beyond the cell.", "light": "Missed. All 16 energies were too low, by 0.45 eV on average (17%; DD-r²SCAN's missed by 12% and HISS's by 11%) and by up to 1.3 in ZnO, though changes over 0.2 eV within a host all had the right sign. Ten widths in GaN were within 11% on average, but their order was unreliable.", "cross_sections": "Missed badly. 30 of 44 got a value. The 16 that release under three times their relaxation energy were off by a median factor of 10, and by up to 10⁵. The other 14 were off by a median factor of about 6,000, and by up to 10¹⁰ or more, nearly all too low, as were all 7 at attractive centres.", "barriers": "Missed. The cross-sections' own had a value for only 11, which missed by 0.02 eV on average, or as much as their size. Of the 16 classical barriers on the curves, 8 were under 0.1 eV, and the rest were 0.12 to 2.3 eV. So a high barrier or a small cross-section here doesn't show that the real capture is slow."}, "known_error": "A random sample, of 69 levels of 25 defects, was repeated in HSE06 in a cell about twice as large, at one k-point. In gaps over 2 eV the levels moved by 0.3% of the gap on average, the relaxation energies by 1.5% of their mean and the barriers by 5% of theirs. In narrower gaps those were 1.3%, 7% and 27%, the last mostly in a few cases. Cross-sections typically moved under twofold, but at worst by over 10⁵ (in Ge). By the later, fuller set of those repeats, about one in nine distances between the minima, and one in seven Huang–Rhys factors, moved by 10% or more. Searching 26 crossings in all coordinates changed their barriers by about 20% of their mean, and lowered 5 by over 0.1 eV. In a small cell, VASP's HSE06 repeated 172 sums of the two relaxation energies to 0.3% of their mean in the wider gaps, and to 0.5% in the narrower. In one more it ended in another electronic state, and was 55% higher. A barrier that rests on an extended curve is rough. Searching 61 defects again, with three times the random moves, found a lower state at 7 of their 183 stable charges (4%).", "definitions": "Q is the mass-weighted distance along the straight line from the higher charge's minimum (x = 0) to the lower's (x = 1). A charge's relaxation energy is its energy at the other's structure above its own minimum. Its phonon energy is from the cell's curvature along Q about that minimum, and its Huang–Rhys factor counts the phonons in its relaxation. A barrier on the curves is the least classical energy at which the two states meet, with the carrier at its band's edge. Tunnelling or a crossing off the line can make a real activation energy far lower, and a repulsive centre's field adds to it. Marcus's is (released − λ)²/4λ, for the mean relaxation energy λ, where the two are within twofold. A capture is inverted if it releases more than the final charge's relaxation energy. Light's energies are vertical ones, between the level and that band's edge. They're given where they lie in the gap and both charges keep the carrier on the defect, and don't show that it glows. A width is at half height, for a Gaussian. It takes one vibration along the line for all those in the cell, and so is narrower than they would give wherever soft and stiff ones both take part. A cross-section is for direct capture by many phonons alone, into one final structure, and is the coefficient over √(3kT/m), with the density-of-states mass. It leaves out capture through excited or hydrogen-like states, other vibrations, Auger capture and light, so a real one can be far larger. The carrier is taken to be in its band, though many oxides trap holes by themselves. A host's atom between the sites, with an empty site beside it, has sometimes just swung aside by about 1 Å, with its bonds whole. A small v is a vacancy.", "notes_with_values_in_HSE06_unless_they_name_another_method": ["Some of these results are doubtful; see the notes after them."], "band_gap_eV": {"HSE06": 3.02, "DD-r²SCAN": 4.08, "HISS": 4.04, "r²SCAN": 1.79}, "level_above_valence_band_eV": {"HSE06": 0.51, "DD-r²SCAN": 1.18, "HISS": 1.08}, "distance_between_the_minima_u½Å": {"HSE06": 3.55, "DD-r²SCAN": 3.75, "HISS": 3.81}, "longest_move_of_an_atom_Å": {"HSE06": 0.2, "DD-r²SCAN": 0.21, "HISS": 0.2}, "part_of_each_relaxation_energy_from_ions_beyond_the_cell_eV": 0.26, "states": [{"charge": 0, "net_spin_μB": 2, "structure_in_HSE06": "One Hf lies on a 6-fold site of In, with 6 O at 1.98 to 2.23 Å. A 6-fold site of In is empty, 3.33 Å from the Hf.", "relaxation_is_a_rough_one_from_an_extended_curve_in": "HSE06, DD-r²SCAN and HISS", "relaxation_energy_eV": {"HSE06": 1.04, "DD-r²SCAN": 1.23, "HISS": 1.41}, "phonon_energy_meV": {"HSE06": 23, "DD-r²SCAN": 24, "HISS": 25}, "Huang_Rhys_factor": {"HSE06": 37.0, "DD-r²SCAN": 44.0, "HISS": 50.0}}, {"charge": -1, "net_spin_μB": 1, "structure_in_HSE06": "One Hf lies on a 6-fold site of In, with 6 O at 1.97 to 2.25 Å. A 6-fold site of In is empty, 3.21 Å from the Hf.", "relaxation_energy_eV": {"HSE06": 1.37, "DD-r²SCAN": 1.5, "HISS": 1.58}, "phonon_energy_meV": {"HSE06": 30, "DD-r²SCAN": 30, "HISS": 30}, "Huang_Rhys_factor": {"HSE06": 41.0, "DD-r²SCAN": 45.0, "HISS": 47.0}}], "electron_capture": {"reaction": "Hf_In–v_In(0) + e⁻ → Hf_In–v_In(-1)", "centre": "neutral", "energy_released_eV": {"HSE06": 2.51, "DD-r²SCAN": 2.91, "HISS": 2.97}, "barrier_rests_on_an_extended_curve_in": "HSE06, DD-r²SCAN and HISS", "Marcus's_barrier_eV": {"HSE06": 0.35, "DD-r²SCAN": 0.44, "HISS": 0.36}, "emitted_light_eV": {"HSE06": 1.13, "DD-r²SCAN": 1.41, "HISS": 1.39}, "its_width_at_0_K_eV": {"HSE06": 0.52, "DD-r²SCAN": 0.52, "HISS": 0.54}, "direct_multiphonon_cross_section_at_300_K_cm²": {"HSE06": 6.7e-19, "DD-r²SCAN": 3.2e-20, "HISS": 5.2e-20}, "its_range_among_the_hybrids_in_decades": 1.3, "in_HSE06": {"coupling_eV_per_u½Å": 0.016, "coupling_taken_at": "Hf_In–v_In(0)", "Sommerfeld_factor_at_300_K": 1.0, "coefficient_at_300_K_cm³_per_s": 1.6e-11, "cross_section_cm²": {"150 K": 6.4e-20, "450 K": 2.9e-18}, "its_activation_energy_near_300_K_eV": 0.1}}, "hole_capture": {"reaction": "Hf_In–v_In(-1) + h⁺ → Hf_In–v_In(0)", "centre": "attractive", "energy_released_eV": {"HSE06": 0.51, "DD-r²SCAN": 1.18, "HISS": 1.08}, "barrier_rests_on_an_extended_curve_in": "HSE06, DD-r²SCAN and HISS", "barrier_on_the_curves_eV": {"HSE06": 0.08, "DD-r²SCAN": 0.0, "HISS": 0.02}, "Marcus's_barrier_eV": {"HSE06": 0.1, "DD-r²SCAN": 0.01, "HISS": 0.03}, "absorbed_light_that_frees_the_carrier_eV": {"HSE06": 1.89, "DD-r²SCAN": 2.68, "HISS": 2.65}, "doubts_on_the_cross_section": "A value over 2.1e-14 cm² passes what s-wave scattering allows at 300 K, so it only shows that the capture is very fast.", "direct_multiphonon_cross_section_at_300_K_cm²": {"HSE06": 2.2e-14, "DD-r²SCAN": 4.9e-13, "HISS": 1.8e-13}, "its_range_among_the_hybrids_in_decades": 1.3, "in_HSE06": {"coupling_eV_per_u½Å": 0.023, "coupling_taken_at": "Hf_In–v_In(0)", "Sommerfeld_factor_at_300_K": 18.0, "coefficient_at_300_K_cm³_per_s": 1.8e-07, "cross_section_cm²": {"150 K": 1.4e-14, "450 K": 2.6e-14}, "its_activation_energy_near_300_K_eV": 0.02}}, "agreement_between_methods": {"the_level_lies": {"in the gap's lower half": "HSE06, DD-r²SCAN and HISS"}, "the_lower_barrier_on_the_curves_is": {"the hole's": "HSE06, DD-r²SCAN and HISS"}, "the_electron's_capture_is": {"inverted": "HSE06, DD-r²SCAN and HISS"}, "the_hole's_capture_is": {"not inverted": "HSE06, DD-r²SCAN and HISS"}, "range_of_λ_among_the_hybrids_as_percent_of_its_mean": 21}, "atoms_in_HSE06": {"orbital_that_takes_the_carrier": "By Löwdin's projections at x = 0.5 and one k-point, which can make like atoms differ, it has 63% on O5 (mostly p), 6% on O1 (mostly p) and 5% on O11 (mostly p), and 5% on the half of the atoms that is furthest from the defect.", "bonds_and_near_distances_that_change_most_Å_from_0_to_-1": ["O5–Hf1 2.193 → 1.968", "Zn2–O13 2.209 → 2.366", "O5–In1 2.272 → 2.116", "O2–Hf1 2.048 → 2.195", "Zn2–O5 2.043 → 1.929", "Zn1–O12 2.282 → 2.388", "O5–O8 3.598 → 3.674", "O10–O5 3.703 → 3.778", "O9–O1 3.594 → 3.659"], "shortest_distances_between_a_vacancy's_neighbours_Å": ["O–O 3.03 → 3.06 (2.86 in the perfect crystal)", "O–O 3.10 → 3.10 (2.86 in the perfect crystal)", "O–O 3.12 → 3.12 (2.86 in the perfect crystal)", "O–O 3.13 → 3.15 (2.86 in the perfect crystal)", "O–O 3.20 → 3.23 (2.95 in the perfect crystal)", "O–O 3.23 → 3.26 (2.95 in the perfect crystal)"], "columns": "atom | place at x = 0, in Å from the defect's middle | move to x = 1, in Å | moments at x = 0 and 1, in μB | Bader charges likewise", "nearest_atoms": ["Hf1 | -1.66 0.03 0.08 | 0.11 -0.07 -0.14 | 0.01 0.00 | 2.76 2.75", "O1 | -0.24 0.95 1.11 | -0.04 0.01 0.02 | 0.03 0.00 | -1.32 -1.35", "O2 | -3.32 0.87 0.93 | 0.02 -0.01 -0.04 | 0.00 0.00 | -1.35 -1.35", "O3 | -1.66 -1.88 0.93 | -0.05 0.00 0.03 | 0.00 0.00 | -1.35 -1.36", "O4 | -1.65 1.78 -1.08 | 0.01 0.02 -0.02 | 0.00 0.00 | -1.35 -1.36", "O5 | -0.21 -1.01 -1.20 | -0.06 -0.04 0.03 | 0.84 0.00 | -0.79 -1.32", "O6 | -3.22 -0.95 -1.18 | -0.05 -0.01 -0.02 | 0.02 0.00 | -1.37 -1.37", "O7 | 3.46 1.01 1.06 | 0.00 -0.01 0.00 | 0.88 0.87 | -0.73 -0.74", "O8 | 1.68 2.06 -1.24 | 0.00 0.01 0.00 | 0.01 0.01 | -1.31 -1.31", "O9 | 1.62 -2.12 1.09 | 0.01 -0.04 0.02 | 0.01 0.00 | -1.31 -1.32", "O10 | 3.49 -1.06 -1.27 | 0.02 0.00 0.00 | 0.01 0.01 | -1.31 -1.31", "In1 | 0.04 -2.93 0.00 | 0.00 0.08 -0.08 | 0.01 0.00 | 1.98 1.99", "Zn1 | -3.33 0.92 2.96 | 0.02 -0.01 -0.08 | 0.00 0.00 | 1.36 1.35", "O11 | -1.70 -0.07 -3.48 | -0.02 0.01 -0.03 | 0.02 0.00 | -1.33 -1.34", "Zn2 | 0.04 -0.96 -3.22 | -0.02 -0.01 0.15 | 0.02 0.00 | 1.37 1.36", "O12 | -3.24 0.96 5.25 | -0.01 0.00 0.03 | 0.00 0.00 | -1.34 -1.34", "O13 | -0.07 -1.03 -5.43 | -0.01 0.00 -0.01 | 0.00 0.00 | -1.34 -1.34"]}, "curves_in_HSE06": {"columns": "x | Q in u½Å | the cell's energy in eV above its own minimum, of Hf_In–v_In(0) | of Hf_In–v_In(-1). Brackets mark a point that the curve leaves out, as one charge's electrons are changing their state there or before it, and a dash one that wasn't obtained.", "points": ["-1.74 | -6.19 | 2.615 | –", "-1.29 | -4.57 | 1.407 | –", "-0.85 | -3.01 | 0.602 | –", "-0.42 | -1.50 | 0.148 | (1.682)", "0.00 | 0.00 | 0.000 | 1.112", "0.25 | 0.89 | 0.050 | 0.653", "0.50 | 1.77 | 0.187 | 0.303", "0.75 | 2.66 | (0.316) | 0.079", "1.00 | 3.55 | (0.369) | 0.000", "1.34 | 4.74 | (0.542) | 0.161", "1.64 | 5.82 | (0.989) | 0.624", "1.94 | 6.87 | – | 1.426", "2.23 | 7.92 | – | 2.630"]}, "host_crystal": {"primitive_cell_Å": ["6.6346 0.0248 0.0275", "-1.6479 2.8543 0.0000", "1.6985 0.9806 8.6074"], "supercell_matrix": [[-2, -3, 1], [0, 3, -1], [-1, -3, -1]], "nearest_image_Å": 13.2, "means_over_directions_in_r²SCAN": {"optical_permittivity": 4.05, "static_permittivity": 11.9, "mean_longitudinal_optical_phonon_meV": 70}, "masses_of_one_band_and_valley_in_HSE06": {"electron": {"density_of_states": 0.25, "harmonic_mean": 0.25}, "hole": {"density_of_states": 2.1, "harmonic_mean": 1.7}}}, "notes_on_the_results": {"notes_with_values_in_HSE06_unless_they_name_another_method": ["This Hf_In–v_In(0) lies 0.28 eV above the lowest that was found at that charge, which lies on site 2 of In's 2 kinds (6 O at a mean 2.19 Å in the crystal) and site 2 of In's 2 kinds (6 O at a mean 2.19 Å in the crystal). The level between the two charges' lowest states, which needs a change of site, is at 0.79 eV from the valence band's edge.", "Hf_In–v_In(0) is never the lowest charge (a negative U), by at least 0.35 eV: +1 and -1 are equal at 1.15 eV from the valence band's edge, though their lowest states and its own aren't all on one kind of site.", "In r²SCAN a carrier spread over the cell on relaxing, so there are no values."]}, "run_times": ["HSE06 relaxation and search for lower electronic states in our DFT code, 4 runs (167 atoms): 39 to 67 s each on one H100.", "HSE06 in our DFT code: both charges' relaxations, the points of both curves, and the searches for lower electronic states (167 atoms): 310 s on one H100.", "HSE06 relaxation of the perfect supercell, and band edges in the primitive cell, in our DFT code (168 atoms): 20 s on one H200.", "HSE06 electron–phonon couplings with the band edges in our DFT code (167 atoms): 132 s on one H100.", "DD-r²SCAN in our DFT code: both charges' relaxations, the points of both curves, and the searches for lower electronic states (167 atoms): 468 s on one H100.", "DD-r²SCAN relaxation of the perfect supercell, and band edges in the primitive cell, in our DFT code (168 atoms): 27 s on one H200.", "HISS in our DFT code: both charges' relaxations, the points of both curves, and the searches for lower electronic states (167 atoms): 505 s on one H100.", "HISS relaxation of the perfect supercell, and band edges in the primitive cell, in our DFT code (168 atoms): 41 s on one H200.", "r²SCAN in our DFT code: both charges' relaxations, the points of both curves, and the searches for lower electronic states (167 atoms): 1,483 s on 32 vCPUs (Intel Xeon 6975P-C).", "r²SCAN relaxation of the perfect supercell, and band edges in the primitive cell, in our DFT code (168 atoms): 18 s on 32 vCPUs (AMD EPYC)."]}